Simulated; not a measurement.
{"formula": "LiZnPS4", "space_group": "I-4", "property": "elastic stiffness", "method": {"name": "r²SCAN, from the stresses under strains of about 1% with the atoms relaxed, at 0 K", "program": "dft", "known_error": "In our tests of r²SCAN on semiconductors and insulators without moments, the bulk modulus was typically 6% from the measured one (167 crystals), and the shear modulus 4%, mostly too high (57)."}, "notes": ["The constants are the independent ones, in Voigt's notation, with x along a and y in the plane of a and b.", "The first three moduli are a polycrystal's, as Hill's means of Reuss's and Voigt's bounds, and they give the sound speeds and the Debye temperature. The hydrostatic bulk modulus is a single crystal's, in the limit of zero pressure. The minimum conductivity is Cahill's estimate of what vibrations alone would carry in the same solid fully disordered, at high temperature, and isn't the crystal's.", "An elastically stable crystal can still have unstable vibrations.", "The remaining notes are on the crystal's structure and ground state.", "The gap in r²SCAN is typically 20 to 30% too narrow, by our tests."], "values": {"bulk_modulus_GPa": 33.7, "shear_modulus_GPa": 16.9, "young_modulus_GPa": 43.4, "poisson_ratio": 0.29, "elastically_stable": true, "elastic_constants_GPa": {"C11": 53.0, "C12": 16.1, "C13": 29.7, "C33": 48.1, "C44": 25.2, "C66": 16.6, "C16": -3.6}, "density_g_per_cm3": 2.57, "hydrostatic_bulk_modulus_GPa": 33.6, "bulk_modulus_bounds_GPa": [33.6, 33.9], "shear_modulus_bounds_GPa": [15.1, 18.6], "universal_anisotropy_index": 1.2, "bulk_over_shear_modulus": 2.0, "young_moduli_along_x_y_z_GPa": [33.8, 33.8, 22.6], "linear_compressibilities_along_x_y_z_per_TPa": [11.8, 11.8, 6.22], "longitudinal_sound_speed_km_per_s": 4.68, "transverse_sound_speed_km_per_s": 2.56, "mean_sound_speed_km_per_s": 2.86, "debye_temperature_K": 307, "minimum_lattice_thermal_conductivity_W_per_m_K": 0.71}, "structure": {"cell": {"a": 5.772, "c": 8.973}, "sites": [["Li", "2a", 0, 0, 0], ["Zn", "2b", 0, 0, 0.5], ["P", "2c", 0, 0.5, 0.25], ["S", "8g", 0.2095, 0.2764, 0.3659]], "relaxed_in": "r²SCAN", "starting_structure": "a measured one from the Crystallography Open Database"}, "ground_state": {"method": "r²SCAN", "program": "dft", "energy_above_hull_meV_per_atom": 0, "magnetic_order": "none"}, "run_times": {"this_property": ["r²SCAN relaxation in a fixed cell for the elastic constants, 3 runs (7 atoms, 5×5×5 k-mesh): from 8 s (1 step) to 30 s (5 steps) on 4 vCPUs (AMD EPYC), summing to 60 s.", "r²SCAN relaxation in a fixed cell for the elastic constants, 2 runs (7 atoms, 5×5×5 k-mesh): 11 s (5 steps) and 12 s (6 steps) on 16 vCPUs (AMD EPYC).", "Together these used 10 vCPU-minutes."]}}